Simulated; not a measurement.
{"formula": "Fr2WBr6", "space_group": "Fm-3m", "property": "a calculation that gave no result", "of": {"calculation": "magnetocrystalline anisotropy", "settings": {"functional": "r2SCAN", "self-consistent": false}}, "method": {"name": "magnetocrystalline anisotropy, for the crystal as relaxed in r²SCAN+U+rVV10 (U = 3 eV on W)", "program": "dft"}, "notes": ["The remaining notes are on the crystal's structure and ground state.", "Nearly all the compounds of Fr from which the hull is built are copies of like elements' compounds, so a missing competing phase is likelier than usual.", "The magnetic orders were compared without spin–orbit coupling, which is strong on W, and can change which is lowest.", "r²SCAN+U+rVV10 can choose the wrong magnetic order, or give one to a crystal that really has none."], "caution": "The crystal's structure or ground state is in some doubt; see the notes after the results.", "structure": {"cell": {"a": 10.802}, "sites": [["Fr", "8c", 0.25, 0.25, 0.25], ["W", "4a", 0, 0, 0], ["Br", "24e", 0.2372, 0, 0]], "relaxed_in": "r²SCAN+U+rVV10 (U = 3 eV on W)", "starting_structure": "a guess, made by putting other elements into another crystal's structure, with its cell estimated from like compounds, by learned potentials and a fit to DFT's volumes"}, "ground_state": {"method": "r²SCAN+U+rVV10", "program": "dft", "energy_above_hull_meV_per_atom": 0, "magnetic_order": "antiferromagnetic"}, "notes_on_the_results": {"notes": ["The anisotropy is not settled, since r²SCAN loses the gap that the crystal has in its ground state; and since the spins' response to spin–orbit coupling could not be solved in second variation. The finest k-mesh has 64 points, with a smearing of 0.1 eV.", "The remaining notes are on the crystal's structure and ground state.", "The spins lie 7.6 Å or more apart and hardly couple, so they would be paramagnetic at all but the lowest temperatures.", "The gap in r²SCAN+U+rVV10 may be too narrow, but a U on Mo or W can also open a gap in a crystal that is really a metal."]}, "run_times": {"this_calculation": ["r²SCAN single point with force-theorem magnetic anisotropy, stopped by an error (18 atoms, 18 k-points, spin-polarised): 72 s on 16 vCPUs (Intel Xeon).", "r²SCAN single point (18 atoms, 18 k-points, spin-polarised): 3.8 min on 4 vCPUs (Intel Xeon).", "r²SCAN single point (18 atoms, 64 k-points, spin-polarised): 26 s on 16 vCPUs (AMD EPYC).", "pymatgen, Ewald sums of magnetic dipoles: 1 s on 4 vCPUs (AMD EPYC).", "Together these used 41 vCPU-minutes."]}}